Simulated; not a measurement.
{"formula": "Ba2Sr6IrPt", "space_group": "Fm-3m", "property": "electric field gradients and quadrupole couplings", "method": {"name": "r²SCAN", "program": "dft", "known_error": "In our tests on 74 crystals, 83 quadrupole couplings of various elements lay typically 10% from the measured ones, and within 25% four times in five, though small ones can be far off."}, "notes": ["The gradients are for atoms at rest. Vzz is the tensor's principal value of largest size. A coupling is the size of eQVzz/h, for the isotope's tabulated quadrupole moment Q (Stone, IAEA, INDC(NDS)-0833, 2021).", "Spin–orbit coupling is left out, which can move the gradients at and beside Ir and Pt. In our tests it moved some heavy elements' by next to nothing, and Bi's in Bi₂Se₃ by over half."], "values": {"sites": {"Ba": {"Vzz_1e21_V_per_m2": 0.0}, "Sr": {"Vzz_1e21_V_per_m2": -9.19, "asymmetry": 0.0, "Vzz_axis": "along ⟨100⟩ (along its bonds to Ir and Pt)", "isotope": "87Sr", "quadrupole_coupling_size_MHz": 67.8, "highest_NQR_line_MHz": 11.3}, "Ir": {"Vzz_1e21_V_per_m2": 0.0}, "Pt": {"Vzz_1e21_V_per_m2": 0.0}}}, "structure": {"cell": {"a": 12.111}, "sites": [["Ba", "8c", 0.25, 0.25, 0.25], ["Sr", "24e", 0.2471, 0, 0], ["Ir", "4a", 0, 0, 0], ["Pt", "4b", 0.5, 0.5, 0.5]], "relaxed_in": "r²SCAN", "starting_structure": "a calculated one from the Alexandria database"}, "ground_state": {"method": "r²SCAN", "program": "dft", "energy_above_hull_meV_per_atom": 71, "magnetic_order": "none"}, "notes_on_the_results": {"notes": ["Among the atoms of Sr, Vzz lies along 3 different directions."]}, "run_times": {"this_property": ["r²SCAN single point with electric field gradients (10 atoms, 1,024 k-points): 11 s on 16 vCPUs (Intel Xeon).", "r²SCAN single point with electric field gradients (10 atoms, 432 k-points): 15 s on 4 vCPUs (AMD EPYC).", "Together these used 3.9 vCPU-minutes."]}}